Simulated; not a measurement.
{"material": "amorphous C₈₁H₁₉ at 2.298 g/cm³", "nominal_atomic_percent": {"C": 81.0, "H": 19.0}, "how_its_cells_were_made": "Learned potentials (NEPs) cooled 6 melts of about 116 atoms (starting temperature 4000 K) at 140 K/ps, at the stated density. Of several coolings of each, the amorphous one of lowest energy was annealed by the learned potential PET-MAD. The amorphous ones were 4 from NEP89. VASP, in r²SCAN+rVV10 without spin, then relaxed each glass's atoms at 0 K. Springs hindered gas molecules from forming while it was hot. The density is an input. So fast a quench leaves far more dangling bonds than a real film has, and the composition may really crystallise or unmix.", "cell": "Number 4 of 4. One cell's values scatter about the glass's.", "atoms_in_the_cell": {"C": 94, "H": 22}, "structure": {"method": "A learned potential's quench, last relaxed in r²SCAN+rVV10 by our DFT code.", "cubic_cell_side_angstrom": 9.405, "positions_angstrom": {"C": [[7.06, 1.95, 4.61], [9.3, 8.93, 4.94], [3.21, 8.48, 9.19], [0.78, 2.99, 1.16], [1.2, 5.0, 7.26], [7.58, 3.35, 6.61], [2.1, 0.81, 5.36], [4.42, 9.18, 0.47], [4.03, 0.24, 1.9], [6.29, 0.79, 8.86], [1.06, 4.15, 6.19], [4.85, 1.08, 9.17], [2.23, 8.26, 1.09], [7.97, 2.12, 5.76], [2.9, 2.56, 2.72], [4.46, 2.3, 0.85], [4.05, 1.48, 8.0], [3.48, 2.88, 3.92], [2.2, 0.03, 8.54], [7.95, 8.48, 8.55], [8.75, 5.04, 1.61], [4.47, 0.68, 4.29], [4.63, 2.15, 4.32], [1.38, 9.32, 0.43], [6.43, 6.73, 5.69], [5.16, 0.27, 2.93], [3.33, 3.05, 6.41], [0.19, 5.49, 2.9], [8.79, 6.45, 4.03], [7.05, 5.79, 6.46], [4.89, 4.35, 9.05], [6.57, 3.64, 1.79], [3.0, 0.18, 4.53], [2.94, 8.74, 2.27], [3.15, 3.82, 5.02], [7.82, 6.04, 7.73], [1.44, 7.57, 3.66], [1.84, 3.47, 2.14], [7.23, 1.7, 8.44], [8.29, 3.67, 7.91], [0.98, 4.07, 3.49], [2.78, 1.12, 7.72], [2.28, 1.89, 6.49], [0.92, 6.35, 0.19], [3.6, 1.66, 1.8], [3.68, 7.32, 8.41], [6.92, 4.44, 5.92], [8.62, 1.38, 8.32], [8.97, 0.06, 8.38], [6.04, 8.07, 6.13], [6.92, 3.02, 8.02], [6.2, 6.49, 4.23], [1.21, 6.59, 2.58], [1.09, 3.04, 9.04], [5.58, 8.07, 0.33], [6.01, 5.08, 3.74], [8.84, 1.93, 2.94], [0.05, 2.06, 5.38], [5.83, 2.37, 1.72], [5.81, 2.69, 4.64], [6.21, 1.32, 2.49], [6.15, 7.29, 1.51], [7.91, 3.75, 1.58], [7.47, 6.93, 3.5], [5.27, 5.69, 0.06], [8.39, 5.02, 8.46], [1.54, 4.39, 8.53], [1.43, 6.5, 7.19], [0.87, 8.76, 8.52], [8.47, 7.26, 8.14], [2.48, 8.6, 3.53], [1.43, 7.05, 1.34], [0.85, 2.68, 6.54], [6.2, 4.11, 4.76], [0.03, 2.62, 8.01], [9.38, 2.94, 3.98], [8.91, 2.7, 1.65], [3.98, 3.69, 0.47], [4.9, 6.95, 8.95], [5.5, 3.54, 8.02], [0.64, 0.65, 5.21], [9.06, 5.49, 0.38], [7.41, 1.55, 3.36], [5.76, 5.94, 1.41], [7.31, 7.55, 2.3], [5.96, 4.88, 2.35], [2.79, 4.48, 1.19], [4.63, 2.58, 7.17], [6.65, 8.87, 9.02], [0.3, 7.65, 4.39], [0.62, 7.23, 8.32], [2.97, 6.83, 7.2], [1.73, 4.47, 4.85], [2.02, 5.2, 0.08]], "H": [[6.54, 8.85, 5.56], [1.92, 2.33, 8.98], [3.88, 4.63, 5.0], [8.14, 8.09, 1.83], [8.22, 9.05, 4.96], [3.52, 5.97, 6.8], [0.1, 1.06, 2.88], [1.89, 5.55, 4.82], [0.78, 0.64, 0.97], [8.63, 5.84, 4.92], [5.35, 2.08, 6.52], [8.53, 3.58, 4.2], [2.99, 3.77, 7.15], [1.05, 6.85, 6.23], [7.79, 1.23, 6.37], [5.37, 7.11, 3.87], [6.2, 8.24, 7.17], [3.09, 7.64, 6.46], [4.96, 8.17, 5.94], [5.61, 8.7, 3.04], [5.09, 0.3, 5.08], [3.2, 5.19, 1.92]]}}, "density": {"method": "It's an input.", "g_per_cm3": 2.3}, "pressure": {"method": "The static pressure at that density, in r²SCAN+rVV10 by our DFT code.", "known_error": "It was within 1.5 GPa of VASP's in 19 films. It depends on the quench, and isn't a prediction of a deposited film's stress.", "gpa": -1.2}, "thermal_conductivity": {"method": "Calculated by the harmonic theory of Allen and Feldman, in r²SCAN+rVV10 without spin, by our plane-wave PAW DFT code. That relaxed the cell's atoms again at its volume, to 0.003 eV/Å, and found its force constants by perturbation theory, at 500 eV and the k-point (¼, ¼, ¼). They were interpolated to 4×4×4 wavevectors. The long-ranged forces of the Born charges are left out in this cell, where the filled and empty levels at that k-point, which may be a defect's, lie within 0.5 eV, and the levels there are smeared by 0.05 eV. A mode's diffusivity sums its couplings to the others by the heat flux, and we gave that sum's delta function a Gaussian's standard deviation of 2.7 meV, which is four spacings of the lower half of the modes. The modes have Bose–Einstein statistics, and the structure is frozen at every temperature. Anharmonicity, the long free paths of sound waves, any electrons' heat and a film's interfaces are left out.", "known_error": "It failed its check, and can read far too low. For 17 films of silicon nitride, silicon and carbon at room temperature, it gave a median 0.7 of the measured value, and 0.4 to 1.0 for eight in ten. It told them apart no better than one constant does. Hydrogenated silicon came out at a third of the measured value, and a bulk diamond-like carbon at under a tenth. Three carbon films read 0.8 to 1.5 at room temperature, and 0.4 to 0.9 at 100 K.", "cautions": ["Some of these results are doubtful; see the notes after them."], "at_300_k_w_per_m_k": 1.5, "along_x_y_and_z_at_300_k_w_per_m_k": [1.57, 1.52, 1.41], "by_temperature_w_per_m_k": {"100 K": 0.387, "150 K": 0.702, "200 K": 1.01, "250 K": 1.27, "300 K": 1.5, "400 K": 1.84, "500 K": 2.06, "600 K": 2.21}, "notes_on_the_results": {"cautions": ["In this cell, halving or doubling the Gaussian changes the value at 100 K by 24%."]}}, "notes_on_the_results": {"remarks": ["2 of the 6 melts ended with crystallites or stacked layers, and are left out."]}, "run_times": ["r²SCAN+rVV10 relaxation, perturbation theory and Allen–Feldman sums in our DFT code (116 atoms): 363 s on 16 vCPUs (AMD EPYC)."]}